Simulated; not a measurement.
{"material": "amorphous SiO₂/largely crystalline HfO₂ with an oxide layer of 75% Sc and 25% Ga", "family": "dipole layers between amorphous silica and largely crystalline hafnia", "design": {"dopant": "Ga", "codopant": "Sc", "share": 75}, "added_cations_1e14_per_cm2": {"Ga": 1.81, "Sc": 5.44}, "method": "Learned potentials made this structure. NEP89 quenched the two films, and PET-MAD relaxed them, and then, with every mass set to 25 u, melted the middle of the stack at 5000 K, held it at 3200 K for 4.5 ps, cooled it to 1400 K in 9 ps and then to 100 K, and relaxed it. r²SCAN at 500 eV (PAW, Γ point, dipole correction) then relaxed it for up to 12 steps, towards 0.12 eV/Å. Atoms tagged 0 stayed where the potentials put them, and those tagged 2 moved as one body. The undoped stacks' and crystalline oxides' values were calculated beforehand in the DFT code, with the same PAW files. A threshold shift is the vacuum step of a blank, which is the same stack with a layer of HfO₂, less this stack's.", "check_against_measurements": "This method missed its check: for six elements, differences between mean shifts were 0.32 V off, where 0.25 was allowed and predicting no change gives 0.44. That supports a large change's direction, and not its size. The other quantities are unchecked. No measured shift was compared for Ga. Measured with Sc alone, in other stacks: −0.05 V for a whole film of its oxide, with fixed charge taken out (Adachi et al., ECS Transactions 11(4), 157, 2007).", "limits": "There is no silicon channel, gate metal or fixed charge, and the layer was put at the interface by hand. The potentials have no explicit long-range electrostatics. PET-MAD's energies favour large dipoles more than r²SCAN's do, so it probably exaggerates differences between layers. The slab's free faces can set its gap. The melt's height is fixed by an assumed volume for each oxide, which the added thickness mostly repeats.", "note": "This is one small glass. Its step scatters from glass to glass by 0.6 to 1.2 V, depending on the layer, so only the mean of many is a prediction. A state's shares are as the DFT code divides it among the atoms, and another division would give other shares.", "zero_of_the_shifts": "The blank only adds HfO₂ to HfO₂, which should shift nothing, yet its vacuum step lies 0.26 ± 0.05 V from that of the stack with no layer, for an unknown cause. So the zero of these shifts is unsure by about that much, and those from the blank were mostly more negative than the measured ones. This layer's mean shift is negative from the blank and positive from the stack with no layer, so the calculation doesn't show which way it moves a threshold.", "threshold_shift_of_all_cells_V": {"mean": -0.206, "standard_error": 0.065, "cells": 125, "mean_from_the_stack_with_no_layer": 0.062}, "r2SCAN": {"vacuum_step_hafnia_less_silica_eV": -1.49, "slab_gap_eV": 3.904, "highest_filled_state_shares": {"Si": 0.02, "O": 0.96, "Hf": 0.02, "Sc": 0.0, "Ga": 0.0}, "lowest_empty_state_shares": {"Si": 0.0, "O": 0.41, "Hf": 0.41, "Sc": 0.18, "Ga": 0.0}, "threshold_shift_V": -0.111, "largest_force_left_eV_per_angstrom": 0.071, "dopants": {"Ga": {"effective_coordination_number": 3.98, "oxygen_bond_angstrom": 1.85, "share_of_its_oxygens_on_Si": 0.14, "share_of_its_oxygens_on_Hf": 0.43}, "Sc": {"effective_coordination_number": 4.45, "oxygen_bond_angstrom": 2.05, "share_of_its_oxygens_on_Si": 0.38, "share_of_its_oxygens_on_Hf": 0.67}}, "Si_O_Si_bridges": 40, "oxygens_on_one_Si": 16, "O_O_bonds": 0}, "structure_from_the_learned_potentials": {"cell_angstrom": [10.5, 10.5, 29.0], "elements": "Si Si Si Si O Si O O O O O O O O Si O Si O O O O Si Si O Si O Si Si O Si O Si O O Si O O Si Si O Si O O O Si O Si O O O O O O O O Si O O O Si O O O O O O Si O O O Si O O O O Hf Hf Hf O O Hf O Hf O Hf O O Hf O O Hf Hf O O Hf Hf O O Hf Hf O O O O Hf O O Hf O Hf O O Hf O O O O O O O Hf O O O O Hf Hf O O O O O Hf Hf O O O O O O O O Hf Hf Sc O O O O O Sc Sc O O Ga O O Ga Sc O O O Sc Sc", "tags": "10110101010010101001100110010000001010010001110011011111001011010101111012222222211112211112212111111122111221212121221211121121221112221212222211111111111111111111", "positions_angstrom": [[3.314, 0.116, 11.915], [0.029, 0.477, 6.39], [7.78, 1.869, 12.682], [1.293, 1.019, 9.974], [0.359, 4.674, 5.751], [9.723, 3.185, 10.897], [9.82, 3.483, 7.773], [7.221, 1.267, 11.289], [0.684, 6.24, 7.961], [6.866, 9.166, 11.7], [0.181, 1.954, 5.739], [3.672, 9.9, 8.043], [0.059, 7.004, 10.494], [10.15, 7.222, 5.762], [4.436, 3.992, 9.68], [7.643, 7.976, 5.84], [10.378, 5.844, 9.387], [6.54, 6.491, 7.638], [8.519, 3.264, 5.47], [5.962, 10.324, 9.433], [0.062, 8.304, 12.724], [5.299, 6.483, 8.65], [2.772, 0.63, 7.441], [4.895, 3.0, 19.561], [7.106, 10.311, 10.599], [7.267, 3.893, 7.693], [9.726, 9.904, 8.911], [3.56, 2.844, 18.693], [4.418, 3.445, 8.142], [9.18, 8.419, 6.267], [9.658, 9.838, 5.591], [4.358, 3.107, 6.571], [4.987, 6.878, 5.559], [2.139, 1.494, 8.669], [0.464, 1.157, 15.048], [1.559, 10.446, 6.599], [7.741, 0.585, 13.707], [0.732, 6.16, 6.331], [6.57, 6.749, 6.05], [4.998, 7.889, 9.403], [3.713, 6.039, 6.222], [9.44, 8.628, 7.886], [3.912, 6.239, 7.826], [3.131, 4.691, 10.335], [4.595, 9.469, 9.334], [2.49, 9.658, 12.96], [8.556, 4.02, 8.648], [9.779, 0.637, 7.835], [4.454, 0.868, 12.773], [1.856, 6.426, 12.344], [2.232, 6.563, 5.829], [0.058, 1.921, 10.394], [5.483, 5.323, 9.745], [9.778, 5.807, 12.892], [8.358, 3.24, 10.015], [0.31, 6.77, 12.117], [7.074, 5.351, 5.4], [8.817, 5.601, 8.97], [0.096, 10.422, 14.041], [9.993, 3.36, 6.162], [0.108, 4.483, 10.391], [2.169, 3.243, 19.349], [3.708, 4.437, 5.874], [0.667, 10.019, 9.694], [3.584, 1.677, 6.482], [1.54, 2.184, 14.336], [7.146, 3.866, 6.068], [9.116, 2.78, 12.386], [3.779, 9.638, 10.724], [8.538, 10.005, 9.938], [1.049, 9.197, 13.625], [5.812, 2.971, 5.838], [9.924, 5.061, 17.856], [0.787, 6.611, 23.548], [7.791, 6.61, 23.54], [4.29, 10.492, 22.07], [6.04, 2.656, 23.17], [7.79, 10.493, 22.072], [6.04, 4.127, 21.778], [9.542, 6.655, 21.585], [9.539, 2.656, 23.177], [1.74, 8.488, 14.916], [2.35, 8.185, 19.746], [5.938, 9.852, 17.952], [5.711, 0.941, 14.6], [6.041, 6.654, 21.585], [9.54, 4.127, 21.786], [2.704, 2.257, 15.967], [6.563, 2.728, 13.429], [2.017, 6.115, 16.627], [4.394, 6.188, 17.281], [7.79, 5.241, 22.067], [7.786, 3.804, 23.598], [0.709, 5.475, 20.003], [0.79, 5.243, 22.073], [6.719, 3.672, 19.144], [3.535, 1.413, 17.9], [4.21, 8.046, 16.4], [9.438, 3.424, 16.693], [9.529, 9.4, 19.318], [8.168, 2.63, 18.193], [8.261, 4.471, 15.411], [2.536, 1.407, 21.588], [2.539, 9.38, 21.786], [0.872, 7.663, 16.565], [1.399, 0.691, 16.29], [9.165, 10.138, 17.571], [0.788, 10.494, 22.073], [6.042, 1.404, 21.587], [6.226, 8.6, 19.542], [2.536, 6.658, 21.589], [9.582, 1.838, 15.528], [4.29, 5.242, 22.069], [3.03, 6.355, 18.91], [4.292, 6.608, 23.543], [4.436, 2.736, 14.843], [9.539, 9.378, 21.781], [4.291, 3.801, 23.596], [0.881, 9.702, 20.048], [6.041, 9.376, 21.781], [3.931, 9.891, 17.48], [7.722, 10.344, 19.848], [5.208, 5.57, 15.437], [0.789, 1.361, 23.548], [8.17, 7.851, 19.504], [9.432, 6.205, 19.429], [2.54, 2.655, 23.173], [0.998, 3.398, 16.756], [7.788, 9.052, 23.598], [0.787, 9.053, 23.599], [6.105, 4.547, 17.569], [4.862, 4.997, 12.67], [1.568, 4.804, 18.229], [2.538, 7.906, 23.174], [4.29, 9.05, 23.597], [0.79, 3.804, 23.6], [7.788, 5.108, 19.955], [7.79, 1.361, 23.547], [0.096, 7.694, 18.556], [4.289, 1.359, 23.542], [2.54, 4.128, 21.784], [9.539, 1.407, 21.591], [6.04, 7.904, 23.17], [9.539, 7.905, 23.171], [4.691, 3.041, 12.55], [3.972, 0.212, 15.606], [2.27, 1.14, 11.264], [4.948, 2.838, 10.661], [4.416, 7.519, 13.116], [5.905, 9.431, 14.511], [3.919, 8.766, 14.546], [7.539, 0.649, 17.733], [7.325, 6.932, 13.866], [3.522, 3.94, 17.387], [5.592, 6.291, 13.791], [2.239, 8.882, 17.853], [5.656, 7.064, 18.515], [8.857, 6.02, 14.464], [7.508, 8.987, 13.478], [9.772, 7.133, 15.598], [6.56, 1.734, 16.221], [4.123, 9.186, 19.716], [3.595, 6.183, 11.597], [6.168, 3.799, 15.666]]}, "structure_after_r2SCAN": {"cell_angstrom": [10.5, 10.5, 29.0], "elements": "Si Si Si Si O Si O O O O O O O O Si O Si O O O O Si Si O Si O Si Si O Si O Si O O Si O O Si Si O Si O O O Si O Si O O O O O O O O Si O O O Si O O O O O O Si O O O Si O O O O Hf Hf Hf O O Hf O Hf O Hf O O Hf O O Hf Hf O O Hf Hf O O Hf Hf O O O O Hf O O Hf O Hf O O Hf O O O O O O O Hf O O O O Hf Hf O O O O O Hf Hf O O O O O O O O Hf Hf Sc O O O O O Sc Sc O O Ga O O Ga Sc O O O Sc Sc", "tags": "10110101010010101001100110010000001010010001110011011111001011010101111012222222211112211112212111111122111221212121221211121121221112221212222211111111111111111111", "positions_angstrom": [[3.361, 0.126, 11.891], [0.029, 0.477, 6.39], [7.843, 1.847, 12.66], [1.302, 1.004, 9.973], [0.359, 4.674, 5.751], [9.752, 3.182, 10.879], [9.82, 3.483, 7.773], [7.235, 1.27, 11.275], [0.684, 6.24, 7.961], [6.836, 9.166, 11.655], [0.181, 1.954, 5.739], [3.672, 9.9, 8.043], [0.063, 7.005, 10.489], [10.15, 7.222, 5.762], [4.426, 3.991, 9.678], [7.643, 7.976, 5.84], [10.381, 5.844, 9.382], [6.54, 6.491, 7.638], [8.519, 3.264, 5.47], [6.001, 10.342, 9.376], [0.103, 8.311, 12.72], [5.299, 6.483, 8.65], [2.772, 0.63, 7.441], [5.023, 2.983, 19.509], [7.113, 10.318, 10.575], [7.267, 3.893, 7.693], [9.726, 9.904, 8.911], [3.684, 2.829, 18.647], [4.418, 3.445, 8.142], [9.18, 8.419, 6.267], [9.658, 9.838, 5.591], [4.358, 3.107, 6.571], [4.987, 6.878, 5.559], [2.139, 1.494, 8.669], [0.58, 1.224, 14.932], [1.559, 10.446, 6.599], [7.824, 0.547, 13.661], [0.732, 6.16, 6.331], [6.57, 6.749, 6.05], [5.017, 7.903, 9.378], [3.713, 6.039, 6.222], [9.44, 8.628, 7.886], [3.912, 6.239, 7.826], [3.132, 4.708, 10.329], [4.632, 9.483, 9.304], [2.568, 9.616, 12.906], [8.556, 4.02, 8.648], [9.779, 0.637, 7.835], [4.492, 0.866, 12.768], [1.906, 6.468, 12.315], [2.232, 6.563, 5.829], [0.068, 1.912, 10.373], [5.478, 5.323, 9.746], [9.842, 5.798, 12.879], [8.374, 3.243, 10.018], [0.352, 6.78, 12.104], [7.074, 5.351, 5.4], [8.817, 5.601, 8.97], [0.22, 10.502, 13.913], [9.993, 3.36, 6.162], [0.128, 4.482, 10.37], [2.301, 3.247, 19.311], [3.708, 4.437, 5.874], [0.676, 10.007, 9.684], [3.584, 1.677, 6.482], [1.688, 2.248, 14.267], [7.146, 3.866, 6.068], [9.17, 2.767, 12.372], [3.845, 9.67, 10.699], [8.562, 10.004, 9.958], [1.117, 9.215, 13.583], [5.812, 2.971, 5.838], [10.05, 5.066, 17.821], [0.923, 6.614, 23.507], [7.926, 6.613, 23.5], [4.426, 10.494, 22.03], [6.175, 2.659, 23.13], [7.925, 10.496, 22.031], [6.175, 4.13, 21.737], [9.677, 6.658, 21.544], [9.674, 2.659, 23.137], [1.796, 8.526, 14.889], [2.482, 8.183, 19.707], [6.07, 9.838, 17.918], [5.796, 0.93, 14.577], [6.176, 6.657, 21.544], [9.676, 4.13, 21.746], [2.808, 2.263, 15.932], [6.637, 2.701, 13.416], [2.121, 6.124, 16.603], [4.52, 6.205, 17.242], [7.926, 5.244, 22.027], [7.921, 3.807, 23.557], [0.843, 5.508, 19.962], [0.926, 5.246, 22.033], [6.847, 3.679, 19.114], [3.634, 1.392, 17.866], [4.317, 8.042, 16.349], [9.556, 3.428, 16.659], [9.655, 9.416, 19.285], [8.285, 2.635, 18.154], [8.353, 4.484, 15.409], [2.672, 1.41, 21.547], [2.674, 9.382, 21.746], [0.974, 7.664, 16.533], [1.48, 0.713, 16.184], [9.292, 10.173, 17.547], [0.923, 10.497, 22.033], [6.177, 1.407, 21.547], [6.36, 8.599, 19.512], [2.671, 6.661, 21.549], [9.701, 1.917, 15.405], [4.425, 5.245, 22.028], [3.169, 6.353, 18.87], [4.427, 6.611, 23.503], [4.546, 2.733, 14.826], [9.674, 9.381, 21.741], [4.426, 3.804, 23.555], [1.01, 9.691, 20.011], [6.176, 9.379, 21.74], [4.069, 9.872, 17.446], [7.847, 10.361, 19.815], [5.314, 5.552, 15.404], [0.925, 1.364, 23.508], [8.292, 7.865, 19.487], [9.558, 6.216, 19.386], [2.675, 2.658, 23.133], [1.108, 3.39, 16.734], [7.924, 9.055, 23.558], [0.922, 9.056, 23.558], [6.219, 4.545, 17.553], [4.918, 4.983, 12.643], [1.688, 4.801, 18.194], [2.674, 7.909, 23.134], [4.426, 9.054, 23.557], [0.925, 3.807, 23.56], [7.926, 5.109, 19.915], [7.925, 1.364, 23.506], [0.18, 7.718, 18.498], [4.424, 1.362, 23.502], [2.675, 4.131, 21.744], [9.674, 1.41, 21.55], [6.176, 7.907, 23.13], [9.674, 7.908, 23.13], [4.739, 3.034, 12.562], [4.07, 0.203, 15.582], [2.279, 1.124, 11.262], [4.915, 2.826, 10.659], [4.493, 7.495, 13.098], [5.973, 9.42, 14.466], [3.986, 8.77, 14.499], [7.65, 0.654, 17.712], [7.4, 6.923, 13.835], [3.644, 3.917, 17.338], [5.673, 6.266, 13.753], [2.367, 8.876, 17.824], [5.781, 7.083, 18.468], [8.932, 6.028, 14.455], [7.546, 8.966, 13.409], [9.864, 7.134, 15.574], [6.656, 1.716, 16.198], [4.253, 9.171, 19.694], [3.644, 6.184, 11.58], [6.274, 3.787, 15.651]]}, "run_times": ["melt and quench of 2 cells with the learned potential PET-MAD, 64 runs (164 atoms): 4,152 to 5,146 s each on 4 vCPUs (AMD EPYC).", "r²SCAN relaxation, 127 runs (164 atoms): 97 to 1,127 s each on 16 vCPUs (AMD EPYC, Intel Xeon).", "HSE06 single point, 4 runs (164 atoms): 407 to 981 s each on 16 vCPUs (AMD EPYC, Intel Xeon)."]}